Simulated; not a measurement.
{"material": "VP₄ on InAlAs₂(110)", "family": "metallic compounds on III–V and II–VI semiconductors", "design": {"semiconductor": "InAlAs2", "face": "(110)", "contact": "VP4"}, "name": "VP₄ on InAlAs₂(110)", "semiconductor": "InAlAs2", "semiconductor_face": "(110)", "contact": "VP4", "contact_structure": "relaxed from COD 1536132", "contact_space_group": "C2/c", "spin": "none, so any magnetic order is left out", "terminating_element": null, "segregated_element": null, "method": "Periodic cells of alternating semiconductor and contact, each with two interfaces and its own orientation of the contact, which takes the strain. The learned potential PET-MAD chose each cell's endings and arrangement. Our DFT code then relaxed all but the semiconductor's middle in r²SCAN (PAW, 480 eV). A barrier joins r²SCAN's Fermi level to the bulk's HSE06 band edges through the electrostatic potential in that middle, with spin–orbit coupling in the valence edge. It and the interface energy are means of the cell's two interfaces. The interface energy is against the bulk semiconductor and the strained contact, whose strain energy is the learned potential's, at the chemical potentials given, which are in the middle of any range that is left free, and against the pure element for any added atoms. That with no reservoir has each cell at the potentials that favour it least, of those that the two crystals allow with the difference between the two mixed elements held as given. A relaxation has settled once its forces are under 0.12 eV/Å and the next step promises under 0.03 eV, or once they are under 0.35 eV/Å and two steps have gained under 0.03 eV.", "check_against_measurements": {"summary": "This method failed its comparison with measurements on such contacts. Against 47 published barriers of cleanly laid contacts on III–V crystals, nearly all pure metals and two on an antimony-covered face, it was 0.30 eV off (root mean square), and 0.19 eV too low on average. The difference between two contacts on one crystal was 0.22 eV off, which is worse than the 0.17 eV of predicting none, though the difference between two semiconductors under one metal did beat that. These compounds, the ordered alloys and interface energies are unchecked. So these values are this method's, and aren't known to be a real contact's.", "properties": {}}, "notes": ["with one cell, the barrier is that of the arrangement found, and another search could give a different one", "arsenic's chemical potential is against its layers as r²SCAN relaxed them, which lie much further apart than in grey arsenic", "every interface is clean and at 0 K; the search lets the outer 3 to 4 Å of each crystal mix, which for a reactive metal can take up most or all of the contact, as that may be only 11 Å thick", "the search is short and can miss the lowest arrangement, and the barriers have no image lowering or band bending", "the k-mesh is shifted to leave out the zone's centre, so states at a band's very edge aren't sampled; a negative barrier means that the Fermi level lies in the band, and its size is rough", "VASP supplied the band edges' small steps from the k-mesh to the true extrema, and the spin–orbit shift", "the two mixed elements' chemical potentials differ as the energies of formation of InAs and AlAs do, or as nearly as the contact allows", "InAlAs₂ is an ordered crystal, which stands for the alloy with equal parts"], "electron_barrier_eV": 0.64, "hole_barrier_eV": 0.72, "hse06_band_gap_eV": 1.36, "interface_energy_J_per_m2": 1.28, "interface_energy_with_no_reservoir_J_per_m2": 1.43, "values_are": "means over the cells", "cells_without_a_result": 0, "barrier_standard_error_eV": 0.14, "barrier_standard_error_is": "from the 0.14 eV by which such a contact's cells usually scatter", "chemical_potentials_against_the_elements_eV": {"In": -0.37, "Al": -0.85, "As": -0.37, "V": -1.02, "P": -0.25}, "cells": [{"contact_face": "(111)", "contact_strains_percent": [-2.3, -3.6], "area_angstrom2": 98.1, "formula": "Al24As52In29P74V17", "electron_barrier_eV": 0.64, "hole_barrier_eV": 0.72, "interface_energy_J_per_m2": 1.28, "rough_electron_barriers_at_the_semiconductors_upper_and_lower_faces_from_the_field_in_its_middle_eV": [0.75, 0.52], "k_mesh": [4, 2, 1], "largest_force_eV_per_angstrom": 0.106, "relaxation_settled": true, "thickest_mixed_layer_angstrom": 0.7, "contact_atoms": 91, "contact_atoms_over_3.6_angstrom_from_the_semiconductors": 60, "structure_from_the_learned_potential": {"lattice_angstrom": [[0.0, 5.901, 0.0], [-16.622, 0.0, 0.0], [-0.936, 1.765, 41.851]], "species": ["V", "P", "V", "P", "P", "P", "P", "P", "V", "P", "V", "P", "P", "P", "P", "P", "P", "P", "P", "V", "P", "P", "P", "P", "P", "In", "In", "As", "As", "In", "As", "In", "In", "As", "As", "Al", "Al", "As", "As", "As", "Al", "Al", "As", "In", "As", "As", "In", "As", "In", "In", "Al", "Al", "Al", "Al", "As", "As", "As", "As", "As", "As", "As", "As", "In", "In", "In", "In", "Al", "As", "Al", "As", "Al", "As", "Al", "As", "As", "As", "As", "As", "In", "In", "In", "In", "Al", "As", "Al", "As", "Al", "As", "Al", "As", "As", "As", "As", "As", "In", "In", "In", "In", "Al", "As", "Al", "As", "Al", "As", "Al", "As", "As", "As", "As", "As", "In", "In", "In", "In", "Al", "Al", "Al", "As", "As", "Al", "As", "As", "As", "As", "In", "As", "In", "As", "P", "In", "In", "P", "P", "P", "P", "P", "P", "V", "P", "V", "P", "P", "P", "P", "V", "P", "P", "V", "P", "P", "P", "P", "P", "P", "P", "P", "P", "P", "V", "V", "P", "P", "P", "P", "V", "V", "P", "P", "P", "P", "P", "P", "P", "P", "P", "P", "P", "P", "V", "V", "P", "P", "P", "P", "V", "V", "P", "P", "P", "P", "P", "P", "P", "P", "P", "P"], "cartesian_positions_angstrom": [[-8.928, 3.608, -18.698], [-4.232, 5.342, -18.65], [-0.607, 0.813, -18.638], [-12.61, 2.372, -18.649], [-9.754, 5.726, -18.555], [-1.428, 2.95, -18.526], [-13.65, 5.294, -17.837], [-5.093, 2.308, -17.548], [-6.075, 4.46, -17.503], [-2.428, 5.844, -17.441], [-14.493, 1.535, -17.502], [-10.744, 2.684, -17.457], [-6.701, 0.775, -17.301], [-15.135, 3.787, -17.266], [-2.362, 3.738, -16.772], [-10.786, 0.539, -16.745], [-8.056, 3.7, -16.522], [-16.514, 1.042, -16.314], [-3.731, 1.068, -15.98], [-12.776, 5.65, -15.721], [-11.677, 3.471, -15.65], [-15.296, 5.301, -15.523], [-7.475, 1.857, -15.502], [-5.098, 5.344, -15.443], [-13.295, 1.969, -15.424], [-8.928, 5.691, -15.082], [-1.69, 2.524, -14.459], [-4.012, 4.265, -13.672], [-16.475, 4.364, -13.633], [-6.2, 2.826, -13.452], [-12.58, 4.908, -13.281], [-14.324, 2.94, -13.29], [-10.617, 3.158, -13.247], [-8.33, 4.39, -12.968], [-2.058, 1.346, -11.877], [-4.088, 5.796, -11.618], [-0.035, 5.847, -11.562], [-6.177, 1.241, -11.406], [-10.426, 1.373, -11.34], [-14.622, 1.332, -11.3], [-8.324, 5.96, -11.161], [-12.525, 6.0, -11.162], [-4.072, 4.547, -9.461], [-2.068, 2.838, -9.596], [-0.081, 4.571, -9.428], [-12.491, 4.524, -9.23], [-6.149, 2.956, -9.375], [-8.263, 4.538, -9.194], [-14.632, 3.0, -9.276], [-10.372, 2.999, -9.269], [-4.115, 5.872, -7.314], [-0.053, 5.888, -7.295], [-12.484, 5.928, -7.221], [-8.275, 5.94, -7.199], [-2.084, 1.382, -7.363], [-6.182, 1.352, -7.291], [-14.586, 1.334, -7.259], [-10.383, 1.336, -7.254], [-12.467, 4.554, -5.194], [-8.311, 4.554, -5.194], [-4.156, 4.554, -5.194], [0.0, 4.554, -5.194], [-14.545, 2.951, -5.194], [-10.389, 2.951, -5.194], [-6.233, 2.951, -5.194], [-2.078, 2.951, -5.194], [-12.467, 0.0, -3.117], [-14.545, 1.348, -3.117], [-8.311, 0.0, -3.117], [-10.389, 1.348, -3.117], [-4.156, 0.0, -3.117], [-6.233, 1.348, -3.117], [0.0, 0.0, -3.117], [-2.078, 1.348, -3.117], [-12.467, 4.554, -1.039], [-8.311, 4.554, -1.039], [-4.156, 4.554, -1.039], [0.0, 4.554, -1.039], [-14.545, 2.951, -1.039], [-10.389, 2.951, -1.039], [-6.233, 2.951, -1.039], [-2.078, 2.951, -1.039], [-12.467, 0.0, 1.039], [-14.545, 1.348, 1.039], [-8.311, 0.0, 1.039], [-10.389, 1.348, 1.039], [-4.156, 0.0, 1.039], [-6.233, 1.348, 1.039], [0.0, 0.0, 1.039], [-2.078, 1.348, 1.039], [-12.467, 4.554, 3.117], [-8.311, 4.554, 3.117], [-4.156, 4.554, 3.117], [0.0, 4.554, 3.117], [-14.545, 2.951, 3.117], [-10.389, 2.951, 3.117], [-6.233, 2.951, 3.117], [-2.078, 2.951, 3.117], [-12.467, 0.0, 5.194], [-14.545, 1.348, 5.194], [-8.311, 0.0, 5.194], [-10.389, 1.348, 5.194], [-4.156, 0.0, 5.194], [-6.233, 1.348, 5.194], [0.0, 0.0, 5.194], [-2.078, 1.348, 5.194], [-8.326, 4.407, 7.05], [-12.456, 4.494, 7.209], [-4.113, 4.525, 7.29], [-0.039, 4.589, 7.345], [-6.195, 2.934, 7.295], [-14.6, 2.974, 7.305], [-10.412, 2.857, 7.345], [-2.042, 2.88, 7.394], [-8.294, 5.927, 8.888], [-4.135, 6.064, 9.191], [-12.453, 5.947, 9.163], [-14.573, 1.302, 9.356], [-6.273, 1.36, 9.4], [-0.073, 5.851, 9.517], [-10.315, 1.348, 9.503], [-2.087, 1.423, 9.663], [-8.092, 4.337, 10.747], [-12.609, 4.539, 11.172], [-8.103, 1.733, 11.515], [-0.214, 4.566, 11.679], [-13.701, 2.076, 11.716], [-5.932, 4.692, 11.828], [-2.519, 4.74, 11.901], [-10.132, 4.652, 12.357], [-2.253, 1.304, 12.61], [-5.594, 2.637, 12.902], [-13.759, 5.565, 12.882], [-11.437, 2.462, 13.169], [-6.809, 5.643, 13.803], [-15.171, 2.696, 13.729], [-2.824, 3.575, 13.758], [-15.704, 4.937, 13.988], [-11.07, 0.507, 14.025], [-7.348, 1.948, 14.198], [-0.049, 1.145, 14.121], [-8.261, 4.035, 14.284], [-12.198, 3.416, 15.006], [-1.036, 4.038, 15.014], [-4.645, 2.723, 15.12], [-3.769, 0.579, 15.046], [-9.28, 1.01, 15.169], [-12.988, 5.593, 15.149], [-5.296, 4.937, 15.275], [-13.777, 1.89, 15.271], [-0.852, 2.004, 15.971], [-9.127, 4.875, 16.073], [-6.47, 1.905, 16.32], [-14.874, 4.844, 16.215], [-10.33, 1.883, 16.896], [-2.026, 4.901, 16.82], [-6.353, 5.728, 17.081], [-14.744, 2.781, 17.037], [-11.047, 4.051, 17.067], [-2.712, 1.18, 17.081], [-11.848, 0.283, 17.191], [-3.531, 3.307, 17.177], [-7.377, 2.732, 18.131], [-15.728, 5.702, 18.05], [-8.189, 4.852, 18.265], [-16.561, 1.928, 18.205], [-12.892, 3.167, 18.194], [-4.53, 6.154, 18.243], [-8.894, 1.131, 18.41], [-0.622, 4.118, 18.352], [-12.722, 1.116, 19.017], [-4.386, 4.095, 19.054], [-10.105, 4.035, 19.287], [-1.796, 1.129, 19.301], [-13.925, 4.047, 19.934], [-5.565, 1.118, 19.981], [-9.941, 1.992, 20.136], [-1.638, 4.978, 20.113], [-14.604, 0.337, 20.101], [-6.263, 3.301, 20.17], [-15.441, 2.467, 20.277], [-7.073, 5.425, 20.301], [-10.991, 4.84, 21.112], [-2.629, 1.948, 21.157], [-11.784, 1.079, 21.237], [-3.449, 4.063, 21.263], [-16.43, 5.406, 21.299], [-8.104, 2.384, 21.317], [-12.513, 3.255, 21.44], [-4.133, 0.341, 21.474], [-16.307, 3.345, 22.116], [-7.948, 0.318, 22.145], [-13.648, 0.262, 22.28], [-5.3, 3.27, 22.382], [-0.861, 0.396, 23.06], [-9.143, 3.223, 23.065]]}, "structure_relaxed_in_r2scan": {"lattice_angstrom": [[0.0, 5.901, 0.0], [-16.622, 0.0, 0.0], [-0.94, 1.761, 41.885]], "species": ["V", "P", "V", "P", "P", "P", "P", "P", "V", "P", "V", "P", "P", "P", "P", "P", "P", "P", "P", "V", "P", "P", "P", "P", "P", "In", "In", "As", "As", "In", "As", "In", "In", "As", "As", "Al", "Al", "As", "As", "As", "Al", "Al", "As", "In", "As", "As", "In", "As", "In", "In", "Al", "Al", "Al", "Al", "As", "As", "As", "As", "As", "As", "As", "As", "In", "In", "In", "In", "Al", "As", "Al", "As", "Al", "As", "Al", "As", "As", "As", "As", "As", "In", "In", "In", "In", "Al", "As", "Al", "As", "Al", "As", "Al", "As", "As", "As", "As", "As", "In", "In", "In", "In", "Al", "As", "Al", "As", "Al", "As", "Al", "As", "As", "As", "As", "As", "In", "In", "In", "In", "Al", "Al", "Al", "As", "As", "Al", "As", "As", "As", "As", "In", "As", "In", "As", "P", "In", "In", "P", "P", "P", "P", "P", "P", "V", "P", "V", "P", "P", "P", "P", "V", "P", "P", "V", "P", "P", "P", "P", "P", "P", "P", "P", "P", "P", "V", "V", "P", "P", "P", "P", "V", "V", "P", "P", "P", "P", "P", "P", "P", "P", "P", "P", "P", "P", "V", "V", "P", "P", "P", "P", "V", "V", "P", "P", "P", "P", "P", "P", "P", "P", "P", "P"], "cartesian_positions_angstrom": [[-8.908, 3.616, -18.726], [-4.236, 5.338, -18.678], [-0.603, 0.79, -18.641], [-12.604, 2.362, -18.677], [-9.769, 5.732, -18.567], [-1.468, 2.94, -18.527], [-13.622, 5.283, -17.827], [-5.058, 2.296, -17.564], [-6.108, 4.468, -17.523], [-2.431, 5.824, -17.47], [-14.521, 1.519, -17.498], [-10.74, 2.681, -17.484], [-6.706, 0.825, -17.319], [-15.127, 3.799, -17.274], [-2.422, 3.733, -16.772], [-10.788, 0.562, -16.768], [-8.099, 3.714, -16.54], [-16.551, 1.035, -16.312], [-3.732, 1.054, -16.001], [-12.782, 5.692, -15.719], [-11.665, 3.492, -15.69], [-15.29, 5.319, -15.536], [-7.494, 1.884, -15.501], [-5.159, 5.402, -15.404], [-13.316, 2.012, -15.45], [-8.922, 5.71, -15.099], [-1.703, 2.555, -14.451], [-4.008, 4.269, -13.692], [-16.492, 4.378, -13.626], [-6.21, 2.865, -13.459], [-12.552, 4.942, -13.281], [-14.32, 2.975, -13.29], [-10.637, 3.136, -13.26], [-8.364, 4.384, -12.986], [-2.055, 1.335, -11.86], [-4.083, 5.783, -11.619], [-0.018, 5.849, -11.556], [-6.18, 1.239, -11.434], [-10.422, 1.369, -11.329], [-14.609, 1.35, -11.302], [-8.328, 5.95, -11.173], [-12.525, 6.003, -11.143], [-4.077, 4.535, -9.456], [-2.062, 2.83, -9.608], [-0.081, 4.571, -9.417], [-12.491, 4.517, -9.22], [-6.151, 2.941, -9.393], [-8.257, 4.532, -9.198], [-14.634, 3.002, -9.28], [-10.365, 3.0, -9.276], [-4.115, 5.871, -7.318], [-0.05, 5.891, -7.295], [-12.481, 5.928, -7.222], [-8.274, 5.934, -7.206], [-2.084, 1.388, -7.36], [-6.184, 1.354, -7.291], [-14.583, 1.338, -7.258], [-10.38, 1.34, -7.252], [-12.467, 4.554, -5.194], [-8.311, 4.554, -5.194], [-4.156, 4.554, -5.194], [0.0, 4.554, -5.194], [-14.545, 2.951, -5.194], [-10.389, 2.951, -5.194], [-6.233, 2.951, -5.194], [-2.078, 2.951, -5.194], [-12.467, 0.0, -3.117], [-14.545, 1.348, -3.117], [-8.311, 0.0, -3.117], [-10.389, 1.348, -3.117], [-4.156, 0.0, -3.117], [-6.233, 1.348, -3.117], [0.0, 0.0, -3.117], [-2.078, 1.348, -3.117], [-12.467, 4.554, -1.039], [-8.311, 4.554, -1.039], [-4.156, 4.554, -1.039], [0.0, 4.554, -1.039], [-14.545, 2.951, -1.039], [-10.389, 2.951, -1.039], [-6.233, 2.951, -1.039], [-2.078, 2.951, -1.039], [-12.467, 0.0, 1.039], [-14.545, 1.348, 1.039], [-8.311, 0.0, 1.039], [-10.389, 1.348, 1.039], [-4.156, 0.0, 1.039], [-6.233, 1.348, 1.039], [0.0, 0.0, 1.039], [-2.078, 1.348, 1.039], [-12.467, 4.554, 3.117], [-8.311, 4.554, 3.117], [-4.156, 4.554, 3.117], [0.0, 4.554, 3.117], [-14.545, 2.951, 3.117], [-10.389, 2.951, 3.117], [-6.233, 2.951, 3.117], [-2.078, 2.951, 3.117], [-12.467, 0.0, 5.194], [-14.545, 1.348, 5.194], [-8.311, 0.0, 5.194], [-10.389, 1.348, 5.194], [-4.156, 0.0, 5.194], [-6.233, 1.348, 5.194], [0.0, 0.0, 5.194], [-2.078, 1.348, 5.194], [-8.334, 4.412, 7.056], [-12.455, 4.494, 7.199], [-4.119, 4.518, 7.257], [-0.033, 4.605, 7.353], [-6.213, 2.938, 7.295], [-14.597, 2.98, 7.315], [-10.411, 2.861, 7.344], [-2.032, 2.893, 7.386], [-8.284, 5.928, 8.903], [-4.174, 6.143, 9.073], [-12.439, 5.956, 9.145], [-14.556, 1.308, 9.359], [-6.294, 1.396, 9.406], [-0.086, 5.9, 9.524], [-10.314, 1.349, 9.487], [-2.133, 1.454, 9.652], [-8.091, 4.32, 10.755], [-12.614, 4.555, 11.15], [-8.218, 1.707, 11.581], [-0.169, 4.673, 11.726], [-13.67, 2.102, 11.722], [-5.913, 4.669, 11.819], [-2.468, 4.747, 11.926], [-10.16, 4.688, 12.332], [-2.462, 1.412, 12.582], [-5.552, 2.608, 12.861], [-13.731, 5.525, 12.912], [-11.381, 2.414, 13.149], [-6.834, 5.542, 13.827], [-15.198, 2.672, 13.728], [-2.817, 3.792, 13.859], [-15.649, 4.972, 14.019], [-11.062, 0.484, 14.063], [-7.254, 1.899, 14.198], [-0.146, 1.165, 14.055], [-8.325, 3.984, 14.228], [-12.169, 3.381, 15.001], [-0.99, 4.051, 15.085], [-4.604, 2.652, 15.049], [-3.764, 0.474, 15.114], [-9.253, 0.974, 15.197], [-12.997, 5.575, 15.168], [-5.347, 4.881, 15.339], [-13.784, 1.888, 15.268], [-0.856, 1.994, 15.958], [-9.098, 4.835, 16.075], [-6.432, 1.878, 16.318], [-14.856, 4.831, 16.253], [-10.315, 1.847, 16.911], [-2.002, 4.868, 16.88], [-6.358, 5.713, 17.119], [-14.745, 2.755, 17.045], [-11.051, 4.021, 17.045], [-2.689, 1.151, 17.096], [-11.859, 0.264, 17.202], [-3.527, 3.282, 17.183], [-7.352, 2.712, 18.125], [-15.696, 5.679, 18.085], [-8.171, 4.83, 18.29], [-16.56, 1.906, 18.208], [-12.889, 3.14, 18.193], [-4.517, 6.132, 18.25], [-8.883, 1.12, 18.424], [-0.597, 4.105, 18.393], [-12.707, 1.105, 19.036], [-4.369, 4.074, 19.05], [-10.115, 4.021, 19.29], [-1.783, 1.109, 19.322], [-13.934, 4.018, 19.944], [-5.566, 1.101, 19.978], [-9.939, 1.987, 20.147], [-1.64, 4.965, 20.137], [-14.586, 0.322, 20.132], [-6.248, 3.294, 20.177], [-15.468, 2.453, 20.289], [-7.079, 5.418, 20.313], [-10.986, 4.844, 21.11], [-2.615, 1.941, 21.166], [-11.791, 1.076, 21.257], [-3.472, 4.06, 21.267], [-16.427, 5.375, 21.322], [-8.099, 2.379, 21.321], [-12.516, 3.262, 21.442], [-4.134, 0.348, 21.478], [-16.301, 3.322, 22.144], [-7.935, 0.334, 22.151], [-13.649, 0.25, 22.319], [-5.318, 3.25, 22.391], [-0.874, 0.358, 23.072], [-9.154, 3.215, 23.065]]}}], "notes_on_the_results": {"notes": ["the search could add or remove atoms at the chemical potentials given, as if from a reservoir, and the interface energy includes what that gained; had the two crystals been their only source, with pure elements left over or the alloy's proportions shifted, the same cells would give 1.43 J/m², or less if those elements reacted in turn"]}, "run_times": ["structure search with the learned potential PET-MAD (196 atoms): 868 s on 16 vCPUs (AMD EPYC).", "r²SCAN relaxation in our DFT code (196 atoms): 411 s on 16 vCPUs (AMD EPYC).", "r²SCAN single point in our DFT code (196 atoms): 243 s on 60 vCPUs (AMD EPYC)."]}